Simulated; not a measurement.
{"formula": "RbNa2Au3As2", "space_group": "R-3m", "property": "spin–orbit splittings at the band edges", "method": {"name": "r²SCAN with spin–orbit coupling", "program": "dft", "known_error": "In our tests on 11 semiconductors with no atom heavier than tellurium, r²SCAN's split-off energies were typically 5% under the measured ones (in Carrier and Wei, arXiv:cond-mat/0403409), while its gaps are usually too narrow, and its spin splittings have had only one test against measurement (Sakano et al., arXiv:1205.3005)."}, "notes": ["The bands, and so the gap, were made self-consistent with spin–orbit coupling, with no atom moved.", "The crystal has an inversion, which with time reversal keeps every level twofold, so no band's spins are split.", "Coordinates of k are in the reciprocal axes of the conventional cell.", "The remaining notes are on the crystal's structure and ground state.", "The ground state's two gaps alone don't show whether spin–orbit coupling has inverted the bands.", "With spin–orbit coupling a gap in r²SCAN+rVV10 is usually too narrow, unless the bands are inverted, so it needn't be nearer the real one than the gap without."], "caution": "Some of these results are doubtful; see the notes after them.", "structure": {"cell": {"a": 5.815, "c": 19.708}, "sites": [["Rb", "3a", 0, 0, 0], ["Na", "6c", 0, 0, 0.417], ["Au", "9d", 0.5, 0, 0.5], ["As", "6c", 0, 0, 0.2623]], "relaxed_in": "r²SCAN+rVV10", "starting_structure": "a calculated one, made by putting other elements into a structure from the Materials Project or the Crystallography Open Database and relaxing it with the learned potential PET-OMat"}, "values": {"r²SCAN_gap_without_the_coupling_eV": 0.44, "r²SCAN_gap_with_the_coupling_eV": 0.17, "valence_top_at": "zone-boundary point k = (0, 0, 1.5)", "conduction_bottom_at": "zone-boundary point k = (0, 0, 1.5)", "valence_spin_splitting_meV": 0, "valence_spin_splitting_coefficient_α_eV_Å": 0, "conduction_spin_splitting_meV": 0, "conduction_spin_splitting_coefficient_α_eV_Å": 0}, "ground_state": {"method": "r²SCAN+rVV10", "program": "dft", "energy_above_hull_meV_per_atom": 0, "magnetic_order": "none"}, "notes_on_the_results": {"notes": ["In so narrow a gap the coupling may have inverted the bands, which this calculation doesn't check.", "Without the coupling, neither edge is a threefold level that lies clear of the other bands, so no split-off energy is given.", "The remaining notes are on the crystal's structure and ground state.", "In r²SCAN+rVV10, a gap as narrow as this crystal's is often half the real one, or less."]}, "run_times": {"this_property": ["r²SCAN single point, 2 runs (8 atoms): 5 s (4×4×4 k-mesh) and 8 s (200 k-points) on 4 vCPUs (AMD EPYC).", "r²SCAN single point with band energies, 2 runs (8 atoms, 162 k-points): 12 s (bands at 45 k-points) and 18 s (bands at 90 k-points) on 4 vCPUs (AMD EPYC).", "r²SCAN+SOC single point with band energies (8 atoms, 108 k-points, with a search for the band edges over many further k-points): 9 s on 16 vCPUs (AMD EPYC).", "Together these used 5.3 vCPU-minutes."]}}